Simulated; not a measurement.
{"formula": "Mg2Ga3", "space_group": "P4/mbm", "property": "optical response and colour of a metal", "method": {"name": "r²SCAN", "program": "dft", "known_error": "In our tests on 21 metals, its reflectance near 633 nm missed the measured one by 4 percentage points in the median, but by 19 to 28 in copper, TiN and AuAl₂, and in an earlier test by 38 in VN."}, "notes": ["The spectrum is that of independent particles, without local fields or spin–orbit coupling. The free electrons' damping isn't calculated, but taken as 0.1 eV. The transitions between bands are smeared by 0.1 eV, and their lifetimes, which would smooth peaks and dips, are left out.", "A reflectance is a flat surface's at normal incidence, and the colour is that of its mirror reflection in daylight. They and ε are means over polarisations. The film is free-standing and has that mean ε, and the sunlight is AM1.5G. The sphere is far smaller than the wavelength, and a value for a range is a mean over photon energy. The dip is the lowest clear local minimum from 390 to 750 nm, and its place is only rough.", "The lowest plasmon is taken as the first energy at which ε₁ rises through zero with an ε₂ under 2, or under 5 if that zero is sharp. The strongest peak of energy loss can lie far higher. Over 8 eV ε₁ often grazes zero, so the plasmon can be many eV wide, and another zero could have counted. Its energy hasn't been tested against measurement."], "structure": {"cell": {"a": 6.686, "c": 4.24}, "sites": [["Mg", "4g", 0.1706, 0.6706, 0], ["Ga", "2b", 0, 0, 0.5], ["Ga", "4h", 0.3656, 0.8656, 0.5]], "relaxed_in": "r²SCAN", "starting_structure": "a calculated one from the Alexandria database"}, "values": {"unscreened_plasma_energy_of_free_electrons_eV": 7.68, "least_unscreened_plasma_energy_over_polarisations_eV": 7.43, "polarisation_of_plasmon_and_onset": "none, as they are those of the mean ε", "lowest_plasmon_eV": 13.35, "interband_onset_eV": null, "reflectance_percent": {"450 nm": 80, "550 nm": 77, "633 nm": 63, "650 nm": 60}, "permittivity_at_633_nm": {"ε1": -15, "ε2": 30}, "dip_in_reflectance": {"wavelength_nm": 700, "reflectance_percent": 53}, "interband_ε2": {"0.5 eV": 72, "0.75 eV": 53, "1 eV": 21, "1.25 eV": 27, "1.5 eV": 28, "2 eV": 29, "3 eV": 9.4, "5 eV": 3.3}, "plasmonic_quality_−ε1/ε2_at_633_nm": 0.49, "colour_CIELAB": {"L*": 89, "a*": -6, "b*": -4, "C*": 8}, "sunlight_absorbed_by_an_opaque_piece_percent": 22, "daylight_through_a_10_nm_film_percent": 10, "width_of_hyperbolic_range_eV": 0.0, "absorption_of_a_small_sphere_in_water_um2_per_um3": {"400 to 700 nm": 6.5, "700 to 1350 nm": 5.6}, "mean_interband_ε2_from_800_to_2500_nm": 39}, "ground_state": {"method": "r²SCAN", "program": "dft", "energy_above_hull_meV_per_atom": 59, "magnetic_order": "none"}, "notes_on_the_results": {"notes": ["The free electrons' plasma energy is 7.68 eV (7.8 across c and 7.4 along c). With the transitions between bands, the lowest plasmon lies at 13.35 eV, where the mean ε₁ rises through zero and ε₂, with the free electrons' part, is 0.09. By axis, the lowest plasmons are: none under 8 eV across c and 1.75 eV along c.", "Up to 8 eV, the mean ε₂ of the transitions between bands has a local peak of 35 at 2.2 eV. It is already over 1 at 0.3 eV, the lowest energy that is looked at, so no onset is given. A clear window, in which it stays under 1 just above the plasmon, is looked for only where the plasmon lies under 5 eV.", "At 633 nm, by axis, ε is −29 + 43i across c and 13 + 3.4i along c. Depending on the polarisation, it reflects 77% across c and 34% along c, a contrast of 44 points by the unrounded values.", "Between 0.5 and 5 eV, a small sphere of it in water absorbs with its most prominent peak at 1.68 eV, where its cross-section for each volume is 31 μm² per μm³ and ε is −3.3 + 2.1i for the polarisation that absorbs most. By 5 eV that cross-section has risen further, to 58. The sphere's plasmon needs ε₁ near −3.5 and a small ε₂.", "From 1.75 eV to 2.30 eV, ε₁ is negative for one polarisation and positive for another, and that is the widest of several such stretches. But to count as hyperbolic it has to be larger in size than ε₂ in both, and no such range is 0.05 eV wide. Within that stretch it comes nearest at 2.16 eV, where ε is −35 + 36i across c and 31 + 31i along c."]}, "run_times": {"this_property": ["r²SCAN single point with independent-particle optics (10 atoms, 300 k-points, 150-point k-mesh for the optics, 117 bands, k·p interpolation between the k-points): 76 s on 4 vCPUs (AMD EPYC)."]}}